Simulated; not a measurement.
{"formula": "SiP2O7", "space_group": "P2_1/c", "property": "band gap under pressure", "method": {"name": "r²SCAN, from cells of slightly less and more volume with the shape and atoms relaxed, at 0 K", "program": "dft", "known_error": "In our tests of r²SCAN on nine mostly stiff crystals without moments, the gap's dE/d ln V was on average 1.0 eV from the measured one and its dE/dP 7 meV per GPa, though a soft crystal's error per GPa can be many times that."}, "notes": ["The remaining notes are on the crystal's structure and ground state.", "The gap in r²SCAN is typically 20 to 30% too narrow, by our tests."], "caution": "The crystal's structure or ground state is in some doubt; see the notes after the results.", "values": {"gap_slope_with_pressure_meV_per_GPa": 64.4, "gap_slope_with_log_volume_eV": -11.9, "least_direct_gap_slope_with_log_volume_eV": -11.9, "hydrostatic_bulk_modulus_GPa": 185}, "structure": {"cell": {"a": 4.307, "b": 7.156, "c": 6.294, "beta": 103.78}, "sites": [["Si", "2a", 0, 0, 0], ["P", "4e", 0.3871, 0.1117, 0.6833], ["O", "2d", 0.5, 0, 0.5], ["O", "4e", 0.1495, 0.5107, 0.2626], ["O", "4e", 0.2359, 0.207, 0.0913], ["O", "4e", 0.3102, 0.6433, 0.639]], "relaxed_in": "r²SCAN", "starting_structure": "a calculated one from the Materials Project"}, "ground_state": {"method": "r²SCAN", "program": "dft", "energy_above_hull_meV_per_atom": 63, "band_gap_eV": 6.3, "magnetic_order": "none"}, "notes_on_the_results": {"notes": ["With 2% less and more volume (steps of 0.02 in ln V), and the shape and atoms relaxed, the pressure changes by +3.87 and −3.52 GPa, which is a bulk modulus of 185 GPa. Each 1% of volume changes a by 0.24%, b by 0.38% and c by 0.34%, and the angles too.", "The r²SCAN gap changes by +241 meV when squeezed and by −235 meV when stretched, so dE/d ln V is −11.88 eV and dE/dP is 64.4 meV per GPa.", "The gap stays direct, so the least direct gap has nearly the same slope.", "The remaining notes are on the crystal's structure and ground state.", "The crystal lies 63 meV per atom above another structure of this formula, a measured one (COD 8103663) in space group P2_1/c too but with its atoms arranged differently."]}, "run_times": {"this_property": ["r²SCAN relaxation in a fixed cell, 7 runs (20 atoms, 216 k-points): from 10 s (1 step) to 22 s (5 steps) on 16 vCPUs (AMD EPYC), summing to 1.9 min.", "r²SCAN single point with band energies, 3 runs (20 atoms, 48 k-points): from 7 s (bands at 59 k-points) to 8 s (bands at 74 k-points) on 16 vCPUs (AMD EPYC), summing to 22 s.", "Together these used 37 vCPU-minutes."]}}